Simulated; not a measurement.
{"formula": "AgSbO3", "space_group": "Fd-3m", "property": "a U for most anions' p and metals' d shells, and the gap", "method": {"name": "ACBN0, starting from the crystal as relaxed in r²SCAN", "program": "Octopus 16.4; Quantum ESPRESSO 7.5", "run_in": "PBEsol+U by ACBN0", "as_run": ["Octopus calculated a U, less its J, for each shell below, from its own orbitals and occupations by ACBN0, self-consistently in PBEsol, without spin or spin–orbit coupling and with no atom moved."], "by_quantity": ["band gap: PBEsol with ACBN0's U's"], "in_general": "ACBN0 gives most anions' p shells and most metals' filled or filling d shells a U, from their Hartree–Fock energy, self-consistently in PBEsol without spin–orbit coupling. Its orbitals aren't orthogonalised, which can change gaps by 1 eV. A magnet starts from its ground state's order, and its orbitals' states aren't searched. On 67 crystals, four magnetic, our tests missed measured gaps by 0.5 eV on average, and by up to 2.4. Octopus calculates the U's and the bands, and Quantum ESPRESSO checks the gap with the same U's. Our own scripts read the gaps from them."}, "notes": ["Octopus calculated a U, less its J, for each shell below, from its own orbitals and occupations by ACBN0, self-consistently in PBEsol, without spin or spin–orbit coupling and with no atom moved.", "Hubbard U: Ag 4d 4.76, Sb 4d 18.16 and O 2p 6.05 eV. No other shell gets one. A state counts towards a U by its share on that shell, so the U is smaller, often by half, where the shell's band mixes with another.", "The band edges were sought on the k-mesh, and at the ground state's own edges and nearest valleys."], "values": {"band_gap_by_ACBN0_in_eV": 2.04, "mean_U_of_the_most_electronegative_anion's_p_shell_by_ACBN0_in_eV": 6.0}, "structure": {"origin_choice": 2, "cell": {"a": 10.285}, "sites": [["Ag", "16c", 0, 0, 0], ["Sb", "16d", 0.5, 0.5, 0.5], ["O", "48f", 0.4257, 0.125, 0.125]], "relaxed_in": "r²SCAN", "starting_structure": "a measured one from the Crystallography Open Database"}, "notes_on_the_results": {"notes": ["Band gap: those U's give 2.04 eV (Quantum ESPRESSO, which checks it, gives 2.04 eV). It is indirect, and the least direct one is 2.06 eV. In plain PBEsol, on the same structure, the gap is 0.29 eV."]}, "run_times": {"this_calculation": ["Octopus, PBEsol ACBN0 self-consistent DFT+U ground state with a second run without U (20 atoms, 2×2×2 k-mesh, 44×44×44 real-space grid): 42 min on 16 vCPUs (AMD EPYC)."]}}